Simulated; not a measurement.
{"formula": "Zr2TaAg", "space_group": "Pmmm", "property": "plasma frequency and Fermi velocity", "method": {"name": "r²SCAN", "program": "The DFT code and BoltzTraP2 26.3.1", "known_error": "In our tests on 28 metals, its plasma frequencies missed the measured ones by 13% in the median and were mostly too high, most of all in the magnets Fe and FeSn, at 1.7 and 2.6 times the measured."}, "notes": ["BoltzTraP2 interpolated the bands from 420 irreducible k-points. The sums over the Fermi surface are at 300 K, without spin–orbit coupling. The plasma frequency is Drude's, unscreened. All electrons are taken to have one mean free path λ, which isn't calculated. Correlations that make electrons heavier are left out."], "values": {"plasma_frequency_eV": 4.35, "rms_fermi_velocity_1e5_m_per_s": 4.27, "resistivity_times_mean_free_path_1e-16_ohm_m2": 12.1, "lowest_plasma_frequency_eV": 3.63, "highest_plasma_frequency_eV": 5.12, "resistivity_times_mean_free_path_along_best_axis_1e-16_ohm_m2": 8.79, "resistivity_times_mean_free_path_along_worst_axis_1e-16_ohm_m2": 17.5}, "structure": {"cell": {"a": 3.172, "b": 3.51, "c": 7.325}, "sites": [["Zr", "2q", 0, 0, 0.2408], ["Ta", "1f", 0.5, 0.5, 0], ["Ag", "1h", 0.5, 0.5, 0.5]], "relaxed_in": "r²SCAN", "starting_structure": "a calculated one from the Alexandria database"}, "ground_state": {"method": "r²SCAN", "program": "dft", "energy_above_hull_meV_per_atom": 94, "magnetic_order": "none"}, "notes_on_the_results": {"notes": ["The plasma frequency is 5.12 eV along a, 4.16 along b and 3.63 along c, with a root mean square of 4.35. On their own k-mesh, these sums have 0.81 states per eV and atom at the Fermi level.", "The resistivity times λ is 8.79 × 10⁻¹⁶ Ω m² along a, 13.1 along b and 17.5 along c, with a harmonic mean of 12.1."]}, "run_times": {"this_property": ["r²SCAN single point with band energies, 3 runs (4 atoms, 540 k-points): from 8 s (bands at 165 k-points) to 27 s (bands at 420 k-points) on 4 vCPUs (Intel Xeon), summing to 53 s.", "BoltzTraP2, band interpolation and Boltzmann transport, 2 runs (4 atoms, 4 bands): 3 s (165 irreducible k-points) and 4 s (420 irreducible k-points) on 4 vCPUs (Intel Xeon).", "Together these used 4.0 vCPU-minutes."]}}